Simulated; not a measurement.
{"formula": "ScHfFeRu", "space_group": "F-43m", "property": "relaxed structure and formation energy", "method": {"name": "r²SCAN", "program": "dft", "known_error": "On magnetic metals in our tests, it missed measured formation enthalpies by 0.08 eV per atom and volumes by 2% on average. Its competing phases and elements may have used any of our builds. Put on one zero, their energies agreed within 0.13 meV per atom in nine of ten, but about one magnetic run in fifty ended in another state."}, "notes": ["A learned potential took the relaxation's first steps, and DFT finished it. No distortion of lower symmetry was looked for, except any that an order of spins or orbitals brings, so the crystal may be unstable against one.", "The values with spin–orbit coupling rest on a further run, with no atom moved and the spins started along c. All the others leave it out.", "The hull is built from a list of measured and predicted phases of these elements, in the same method. Most of those were relaxed by a learned potential and then loosely by DFT, which in a few left the potential's cell as it was.", "In our tests the cohesive energies of 22 transition metals missed by 0.4 eV per atom on average, and a compound carries its elements' errors in proportion.", "The states at the Fermi level are averaged over about 0.1 eV.", "Our list of phases has no other structure of this formula, so none was compared.", "r²SCAN puts the magnetic metals Cr, Fe and Co too low in energy beside many of their compounds, so one that has been made can seem unstable, most of all where that element is among its competing phases. In our tests, the formation energies of CoSb, Co₂P, Zr₂Co, HfCo₂, FeGe, FeSi and Cr₃Si lay about 0.1 to 0.2 eV per atom above measured ones, but those of Pt's alloys with Cr or Fe (CrPt₃, FePt, FePt₃ and Fe₃Pt) lay about as far below.", "r²SCAN can give a metal moments that are too large, or that the real one lacks, and can choose the wrong order."], "caution": "Some of these results are doubtful; see the notes after them.", "structure": {"cell": {"a": 6.348}, "sites": [["Sc", "4a", 0, 0, 0], ["Hf", "4b", 0.5, 0.5, 0.5], ["Fe", "4c", 0.25, 0.25, 0.25], ["Ru", "4d", 0.75, 0.75, 0.75]], "relaxed_in": "r²SCAN", "before_relaxation": {"source": "a calculated one from the Alexandria database", "space_group": "F-43m", "cell": {"a": 6.355}, "sites": [["Sc", "4a", 0, 0, 0], ["Hf", "4b", 0.5, 0.5, 0.5], ["Fe", "4c", 0.25, 0.25, 0.25], ["Ru", "4d", 0.75, 0.75, 0.75]]}}, "values": {"formation_energy_eV_per_atom": -0.352, "energy_above_hull_meV_per_atom": 154, "cohesive_energy_eV_per_atom": 5.69, "band_gap_eV": 0.0, "states_at_fermi_level_per_eV_per_atom": 0.64, "unenhanced_sommerfeld_coefficient_mJ_per_K2_per_mol_of_atoms": 1.51, "density_g_per_cm3": 9.88, "volume_Å3_per_atom": 15.99, "magnetic_order": "antiferromagnetic", "kind_of_order_is_decided_in_this_method": true, "net_moment_μB_per_formula_unit": 0.0, "formation_energy_with_spin_orbit_eV_per_atom": -0.357, "band_gap_with_spin_orbit_eV": 0.0, "states_at_fermi_level_with_spin_orbit_per_eV_per_atom": 0.67, "dimensions_of_bonding": 3, "is_polar": false, "nearest_neighbours_Å": {"Hf–Fe": 2.75, "Sc–Fe": 2.75, "Sc–Ru": 2.75}, "neighbours": {"Sc": "4 Fe at 2.75 Å, 4 Ru at 2.75 Å and 6 Hf at 3.17 Å", "Hf": "4 Fe at 2.75 Å, 4 Ru at 2.75 Å and 6 Sc at 3.17 Å", "Fe": "4 Hf at 2.75 Å, 4 Sc at 2.75 Å and 6 Ru at 3.17 Å", "Ru": "4 Sc at 2.75 Å, 4 Hf at 2.75 Å and 6 Fe at 3.17 Å"}, "lowest_mixture_of_other_formulas": [{"formula": "ScHf3Fe8", "space_group": "R3m", "share_of_atoms": 0.375, "formation_energy_eV_per_atom": -0.239, "structure_is_from": "Alexandria"}, {"formula": "ScHf5Ru6", "space_group": "Cmmm", "share_of_atoms": 0.375, "formation_energy_eV_per_atom": -0.853, "structure_is_from": "Alexandria"}, {"formula": "Sc11Ru4", "space_group": "Fm-3m", "share_of_atoms": 0.234, "formation_energy_eV_per_atom": -0.411, "structure_is_from": "the Materials Project"}, {"formula": "Sc", "share_of_atoms": 0.016}], "energy_above_that_mixture_meV_per_atom": 154}, "notes_on_the_results": {"notes": ["The formation energy is relative to hcp Sc (ferromagnetic in r²SCAN, unlike the real metal; the moments lower that metal by about 40 meV per Sc atom), hcp Hf, ferromagnetic bcc Fe and hcp Ru.", "In its magnetic order, a distortion strains the crystal by up to 0.3%, which is averaged out in the structure that is given."]}, "run_times": {"relaxation_and_ground_state": ["The learned potential PET-OMat, first guess at the structure, which DFT may not use (4 atoms): 6 s on 4 vCPUs (AMD EPYC).", "r²SCAN single point, 6 runs: from 6 s (4 atoms, 8×8×8 k-mesh, light settings) to 31 s (8 atoms, 256 k-points, spin-polarised, light settings) on 4 vCPUs (Intel Xeon), summing to 71 s.", "r²SCAN single point (8 atoms, 864 k-points, spin-polarised): 25 s on 16 vCPUs (Intel Xeon).", "r²SCAN relaxation, 7 runs (4 atoms): from 12 s to 40 s (both of those: 9×9×9 k-mesh, spin-polarised, 4 steps) on 4 vCPUs (Intel Xeon), summing to 2.7 min.", "r²SCAN relaxation (8 atoms, 256 k-points, spin-polarised, 7 steps): 22 s on 16 vCPUs (Intel Xeon).", "r²SCAN single point, 3 runs (spin-polarised, light settings): from 13 s (4 atoms, 432 k-points) to 57 s (8 atoms, 216 k-points) on 4 vCPUs (Intel Xeon), summing to 88 s.", "r²SCAN single point with band energies (8 atoms, 864 k-points, bands at 180 k-points, spin-polarised): 24 s on 16 vCPUs (AMD EPYC).", "r²SCAN single point with density of states (8 atoms, 196 k-points, 1,568-point k-mesh for the density of states, spin-polarised): 22 s on 16 vCPUs (Intel Xeon).", "r²SCAN+SOC single point with density of states (8 atoms, 196 k-points, 1,568-point k-mesh for the density of states): 2.0 min on 16 vCPUs (Intel Xeon).", "Together these used 79 vCPU-minutes."]}}